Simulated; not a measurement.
{"formula": "GeSiO4", "space_group": "P3_121", "property": "surface energy and band edges", "of": {"face": "(0 1 -1 1)", "termination": "half a plane of GeO2, with GeO2 at 0.77 Å and Si at 1.17 Å beneath it as cut"}, "method": {"name": "r²SCAN on a slab, with HSE06 for the band edges that are marked so", "program": "dft", "known_error": "In our tests on ten faces, ionisation energies were on average 0.4 eV off in HSE06 and 0.8 in r²SCAN, and up to 1.1 and 1.7 too low (MgO), and seven faces' affinities 0.3 and 0.4 eV off on average, and up to 0.9 and 1.2; the surface energy is untested."}, "notes": ["The cut parts groups that share a corner in the crystal, and leaves the bridging O on only one of them. Such a face may bond again in a way that wasn't found, and lie much lower.", "The band edges are the crystal's own, and leave out the face's states in the gap.", "The cut leaves half of one plane on each side, and a face that ends in a whole plane can have very different values.", "The cut breaks 5.1 Ge–O (1.73 to 1.74 Å) and 1.7 Si–O (1.62 Å) bonds per nm², for the two new faces together.", "The slab is bare and stoichiometric. A learned potential (PET-OMat) chose its cut and starting positions, from which r²SCAN relaxed it, with its middle held. A reconstruction may have been missed.", "The remaining notes are on the crystal's structure and ground state.", "The gap in r²SCAN is typically 20 to 30% too narrow, by our tests."], "caution": "Some of these results are doubtful; see the notes after them.", "structure": {"cell": {"a": 4.95, "c": 11.063}, "sites": [["Ge", "3a", 0.4577, 0, "1/3"], ["Si", "3b", 0.4588, 0, "5/6"], ["O", "6c", 0.1063, 0.7015, 0.2791], ["O", "6c", 0.1254, 0.7195, 0.7867]], "relaxed_in": "r²SCAN", "starting_structure": "an ordered model of a disordered alloy, made by putting other elements into a structure from the Materials Project or the Crystallography Open Database and relaxing it with the learned potential PET-OMat", "slab": {"atoms": 180, "thickness_A": 20.0, "surface_cell": {"a": 4.95, "b": 23.73, "gamma": 90.0}}}, "values": {"surface_energy_J_per_m2": 1.28, "ionisation_energy_eV": 8.64, "electron_affinity_eV": 3.37, "ionisation_energy_hse06_eV": 9.52, "electron_affinity_hse06_eV": 3.01, "gap_at_face_eV": 3.72, "filled_surface_states_above_valence_top_eV": 1.05, "empty_surface_states_below_conduction_bottom_eV": 0.5, "tensile_surface_stress_averaged_over_directions_N_per_m": 1.3, "outer_atoms_move_out_from_slab_middle_A": {"O": {"least": -0.04, "greatest": 0.15}, "Ge": -0.33}}, "ground_state": {"method": "r²SCAN", "program": "dft", "energy_above_hull_meV_per_atom": 41, "magnetic_order": "none"}, "notes_on_the_results": {"notes": ["Relaxing forms new Si–O bonds of 1.67 Å in place of severed ones.", "It moves O atoms by up to 1.7 Å, so the values are of a face that has rearranged, and may no longer end as it was cut.", "The face's states suggest that broken Ge–O and Si–O bonds are left dangling, and a face that rebonds can have a far lower energy and other band edges.", "Another cut of this face gives 1.41 J/m²."]}, "run_times": {"this_property": ["The learned potential PET-OMat, first guess at the structure, which DFT may not use (18 atoms): 8 s on 4 vCPUs (AMD EPYC).", "The learned potential PET-OMat, screening and relaxations of candidate slabs, 4 runs: from 69 s (at most 128 atoms, 1 face) to 9.0 min (at most 128 atoms, 12 faces) on 16 vCPUs (AMD EPYC), summing to 22 min.", "r²SCAN relaxation in a fixed cell, 8 runs (cell with vacuum): from 12 s (18 atoms, 16 k-points, 7 steps) to 2.8 min (180 atoms, 4 k-points, 8 steps) on 16 vCPUs (AMD EPYC), summing to 10 min.", "r²SCAN single point, 11 runs (cell with vacuum): from 14 s (72 atoms, 3 k-points) to 1.9 min (180 atoms, 5 k-points) on 16 vCPUs (AMD EPYC), summing to 8.1 min.", "r²SCAN single point, 5 runs: from 10 s (18 atoms, 75 k-points) to 40 s (36 atoms, 35 k-points) on 4 vCPUs (AMD EPYC), summing to 1.8 min.", "r²SCAN single point with band energies, 4 runs (cell with vacuum): from 46 s (36 atoms, 25 k-points, bands at 38 k-points) to 4.8 min (180 atoms, 5 k-points, bands at 13 k-points) on 16 vCPUs (AMD EPYC), summing to 12 min.", "r²SCAN single point with band energies (18 atoms, 36 k-points, bands at 1 k-point): 8 s on 4 vCPUs (AMD EPYC).", "HSE06 single point with band energies (18 atoms, 36 k-points, bands at 1 k-point): 23 s on 16 vCPUs (AMD EPYC).", "HSE06 single point, 2 runs (cell with vacuum): 82 s (18 atoms, 9 k-points) and 29 min (72 atoms, 3 k-points) on 16 vCPUs (AMD EPYC).", "HSE06 single point, 2 runs (108 atoms, 3 k-points, cell with vacuum): 57 to 60 min each on 32 vCPUs (AMD EPYC).", "Together these used 85 vCPU-hours.", "These runs were for 4 cuts of its faces together."]}}